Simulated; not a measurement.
{"formula": "YbFe2O4", "space_group": "R-3m", "property": "sound speeds, the Debye temperature, and rough estimates of the thermal conductivity", "method": {"name": "Christoffel's equation for sound, starting from the crystal as relaxed in r²SCAN+rVV10", "program": "dft", "run_in": "r²SCAN+rVV10", "by_quantity": ["Debye temperature, longitudinal speed of sound, transverse speed of sound: r²SCAN+rVV10, from the elastic constants"], "in_general": "The elastic constants, from strained cells in the ground state's own method, give the speeds and the Debye temperature. Cahill's model gives the conductivity of a glass, and Slack's formula a rough one for the crystal, with no scattering calculated and the anharmonicity guessed from Poisson's ratio. In our test on 51 measured crystals, with r²SCAN's elastic constants, Slack's was typically off by a factor of 2.6, either way. The ground state's own program gives the stresses. Our own scripts fit the elastic constants to them, and apply the published formulas.", "caveats": ["The ground state's runs didn't search the filling of the open d or f shell, so a state of lower energy, perhaps with a gap, may have been missed."]}, "caution": "Some of these results are doubtful; see the notes after them.", "values": {"longitudinal_sound_speed_of_a_polycrystal_in_km/s": 5.8, "shear_sound_speed_of_a_polycrystal_in_km/s": 2.79, "Debye_mean_of_the_sound_speeds_in_km/s": 3.13, "highest_sound_speed_in_any_direction_in_km/s": 5.98, "lowest_sound_speed_in_any_direction_in_km/s": 2.53, "acoustic_impedance_of_a_polycrystal_in_MRayl": 39.8, "Debye_temperature_from_the_elastic_constants_in_K": 406, "least_lattice_thermal_conductivity_at_300_K_by_Cahill's_model_in_W/(m_K)": 1.04, "lattice_thermal_conductivity_at_300_K_by_Slack's_formula_in_W/(m_K)": null}, "structure": {"cell": {"a": 3.428, "c": 24.893}, "sites": [["Yb", "3a", 0, 0, 0], ["Fe", "6c", 0, 0, 0.2137], ["O", "6c", 0, 0, 0.1284], ["O", "6c", 0, 0, 0.2904]], "relaxed_in": "r²SCAN+rVV10", "starting_structure": "a measured one from the Crystallography Open Database"}, "notes_on_the_results": {"notes": ["Sound, from the elastic constants by the DFT code's r²SCAN+rVV10: in a polycrystal 5.80 km/s lengthwise and 2.79 in shear, from a bulk modulus of 159 GPa, a shear modulus of 53.4 GPa and a density of 6.86 g/cm³. Its acoustic impedance is 39.8 MRayl.", "The three waves' speeds in km/s are 5.71, 3.08 and 2.53 along a; 5.78, 3.02 and 3.02 along c. Over all directions they range from 2.53 to 5.98.", "Debye temperature: 406 K, from a mean speed of 3.13 km/s, which is over the single crystal's directions and weights the slowest waves most.", "Cahill's model gives 1.04 W/(m K) at 300 K for the conductivity that its lattice would have as a glass, which is roughly the least that it could have.", "In r²SCAN+rVV10 it is a metal, whose electrons carry and scatter heat, so Slack's estimate is left out.", "The constants are rough, as a strained cell's electrons converged only loosely."], "on_the_method": {"caveats": ["The constants are rough, as a strained cell's electrons converged only loosely."]}}, "run_times": {"this_calculation": ["r²SCAN+rVV10 relaxation in a fixed cell for the elastic constants, 9 runs (14 atoms, 1,008 k-points, spin-polarised): from 11 min (7 steps) to 48 min (14 steps) on 16 vCPUs, summing to 3.5 h.", "r²SCAN+rVV10 relaxation in a fixed cell for the elastic constants, with its SCF unconverged, 3 runs (14 atoms, 1,008 k-points, spin-polarised): 7.0 to 20 min each on 16 vCPUs (AMD EPYC), summing to 35 min.", "Together these used 65 vCPU-hours."]}}